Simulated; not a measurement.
{"formula": "CsRu(SO4)2", "space_group": "C2/m", "property": "a calculation that gave no result", "of": {"calculation": "magnetocrystalline anisotropy", "settings": {"functional": "r2SCAN", "self-consistent": false}}, "method": {"name": "magnetocrystalline anisotropy, for the crystal as relaxed in r²SCAN", "program": "dft"}, "notes": ["The remaining notes are on the crystal's structure and ground state.", "r²SCAN can choose the wrong magnetic order, or give one to a crystal that really has none."], "caution": "The crystal's structure or ground state is in some doubt; see the notes after the results.", "structure": {"cell": {"a": 8.177, "b": 5.218, "c": 8.652, "beta": 96.27}, "sites": [["Cs", "2a", 0, 0, 0], ["Ru", "2c", 0, 0, 0.5], ["S", "4i", 0.38, 0, 0.6783], ["O", "4i", 0.2536, 0, 0.5442], ["O", "4i", 0.3205, 0, 0.8299], ["O", "8j", 0.0098, 0.2696, 0.3318]], "relaxed_in": "r²SCAN", "starting_structure": "a calculated one from the Open Quantum Materials Database"}, "ground_state": {"method": "r²SCAN", "program": "dft", "energy_above_hull_meV_per_atom": 0, "magnetic_order": "antiferromagnetic"}, "notes_on_the_results": {"notes": ["The anisotropy is not settled, since second variation couldn't be solved, and self-consistent runs alone aren't made for an order of so low a symmetry. The finest k-mesh has 54 points, with a smearing of 0.05 eV.", "The remaining notes are on the crystal's structure and ground state.", "Without a U, the gap in r²SCAN of a compound with moments on an open d shell can be several times too narrow.", "The ground state leaves out spin–orbit coupling, which is strong on Ru, and can change or remove the moments, and with them the order and any gap."]}, "run_times": {"this_calculation": ["r²SCAN single point with force-theorem magnetic anisotropy, stopped by an error (24 atoms, 54 k-points, spin-polarised): 91 s on 16 vCPUs (Intel Xeon).", "r²SCAN single point (24 atoms, 54 k-points, spin-polarised): 40 s on 16 vCPUs (Intel Xeon).", "pymatgen, Ewald sums of magnetic dipoles: 1 s on 4 vCPUs (AMD EPYC).", "Together these used 35 vCPU-minutes."]}}